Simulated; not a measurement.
{"formula": "PtAu8Zn2", "space_group": "C2/m", "property": "relaxed structure and formation energy", "method": {"name": "r²SCAN", "program": "dft", "known_error": "On alloys and other crystals with few anions or none in our tests, it missed measured formation enthalpies by 0.05 eV per atom and volumes by 1.5% on average. Its competing phases and elements may have used any of our builds. Put on one zero, their energies agreed within 0.13 meV per atom in nine of ten, but about one magnetic run in fifty ended in another state."}, "notes": ["A learned potential took the relaxation's first steps, and DFT finished it. No distortion of lower symmetry was looked for, except any that an order of spins or orbitals brings, so the crystal may be unstable against one.", "The values with spin–orbit coupling rest on a further run, with no atom moved. All the others leave it out.", "The hull is built from a list of measured and predicted phases of these elements, in the same method. Most of those were relaxed by a learned potential and then loosely by DFT, which in a few left the potential's cell as it was.", "In our tests the cohesive energies of 22 transition metals missed by 0.4 eV per atom on average, and a compound carries its elements' errors in proportion.", "The states at the Fermi level are averaged over about 0.1 eV.", "A label such as Au1 counts that element's sites, in the structure's order.", "The formation energy is relative to fcc Pt, fcc Au and hcp Zn.", "Our list of phases has no other structure of this formula, so none was compared."], "structure": {"cell": {"a": 14.447, "b": 4.072, "c": 6.522, "beta": 107.37}, "sites": [["Pt", "2a", 0, 0, 0], ["Au", "4i", 0.1, 0, 0.4607], ["Au", "4i", 0.1793, 0, 0.916], ["Au", "4i", 0.3531, 0, 0.7911], ["Au", "4i", 0.4563, 0, 0.2688], ["Zn", "4i", 0.2771, 0, 0.3479]], "relaxed_in": "r²SCAN", "before_relaxation": {"source": "a calculated one from the Alexandria database", "space_group": "C2/m", "cell": {"a": 14.535, "b": 4.126, "c": 6.623, "beta": 107.74}, "sites": [["Pt", "2a", 0, 0, 0], ["Au", "4i", 0.1004, 0, 0.459], ["Au", "4i", 0.1793, 0, 0.914], ["Au", "4i", 0.3546, 0, 0.7959], ["Au", "4i", 0.4564, 0, 0.27], ["Zn", "4i", 0.2764, 0, 0.348]]}}, "values": {"formation_energy_eV_per_atom": -0.089, "energy_above_hull_meV_per_atom": 80, "cohesive_energy_eV_per_atom": 3.36, "band_gap_eV": 0.0, "states_at_fermi_level_per_eV_per_atom": 0.3, "unenhanced_sommerfeld_coefficient_mJ_per_K2_per_mol_of_atoms": 0.71, "density_g_per_cm3": 17.25, "volume_Å3_per_atom": 16.65, "magnetic_order": "none", "formation_energy_with_spin_orbit_eV_per_atom": -0.091, "band_gap_with_spin_orbit_eV": 0.0, "states_at_fermi_level_with_spin_orbit_per_eV_per_atom": 0.32, "dimensions_of_bonding": 3, "is_polar": false, "nearest_neighbours_Å": {"Au–Zn": 2.74, "Pt–Au": 2.8}, "neighbours": {"Pt": "12 Au at 2.80 to 2.96 Å [cuboctahedron]", "Au1": "3 Zn (2 at 2.74 and 1 at 2.87 Å), 8 Au at 2.82 to 3.08 Å and 1 Pt at 2.92 Å [cuboctahedron]", "Au2": "3 Zn (1 at 2.75 and 2 at 2.85 Å), 1 Pt at 2.80 Å and 8 Au at 2.83 to 2.92 Å [cuboctahedron]", "Au3": "3 Zn (2 at 2.74 and 1 at 2.77 Å), 7 Au at 2.82 to 3.03 Å and 2 Pt at 2.96 Å [cuboctahedron]", "Au4": "1 Zn at 2.79 Å, 9 Au at 2.83 to 3.03 Å and 2 Pt at 2.88 Å [cuboctahedron]", "Zn": "10 Au at 2.74 to 2.87 Å and 2 Zn at 3.10 Å [cuboctahedron]"}, "shortest_distances_of_other_pairs_Å": {"Pt–Zn": 3.97}, "lowest_mixture_of_other_formulas": [{"formula": "Au", "share_of_atoms": 0.455}, {"formula": "Au3Zn", "space_group": "Cmce", "share_of_atoms": 0.364, "formation_energy_eV_per_atom": -0.149, "structure_is_from": "the Materials Project"}, {"formula": "PtZn", "space_group": "P4/mmm", "share_of_atoms": 0.182, "formation_energy_eV_per_atom": -0.632, "structure_is_from": "the Materials Project"}], "energy_above_that_mixture_meV_per_atom": 80}, "notes_on_the_results": {"notes": ["No lower state came from starting with parallel or opposed spins."]}, "run_times": {"relaxation_and_ground_state": ["The learned potential PET-MAD, first guess at the structure, which DFT may not use (11 atoms): 10 s on 4 vCPUs (AMD EPYC).", "r²SCAN single point, 5 runs (11 atoms): from 23 s (200 k-points, light settings) to 34 s (240 k-points, light settings) on 4 vCPUs (Intel Xeon), summing to 2.5 min.", "r²SCAN single point, 8 runs: from 11 s (11 atoms, 200 k-points, spin-polarised, light settings) to 50 s (22 atoms, 96 k-points, spin-polarised, light settings) on 16 vCPUs (Intel Xeon), summing to 4.0 min.", "r²SCAN relaxation, 2 runs (11 atoms): 20 s (225 k-points, 6 steps) and 28 s (540 k-points, 5 steps) on 16 vCPUs (Intel Xeon).", "r²SCAN single point with band energies (11 atoms, 240 k-points, bands at 366 k-points): 34 s on 16 vCPUs (Intel Xeon).", "r²SCAN single point with density of states (11 atoms, 135 k-points, 1,080-point k-mesh for the density of states): 15 s on 16 vCPUs (Intel Xeon).", "r²SCAN+SOC single point with density of states (11 atoms, 135 k-points, 1,080-point k-mesh for the density of states): 2.6 min on 16 vCPUs (Intel Xeon).", "Together these used 2.4 vCPU-hours."]}}